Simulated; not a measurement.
{"formula": "LaScF6", "space_group": "Fm-3m", "property": "surface energy and band edges", "of": {"face": "(1 1 0)", "termination": "2 F, with LaScF2 at 1.43 Å beneath it as cut"}, "method": {"name": "r²SCAN on a slab, with HSE06 for the band edges that are marked so", "program": "dft", "known_error": "In our tests on ten faces, ionisation energies were on average 0.4 eV off in HSE06 and 0.8 in r²SCAN, and up to 1.1 and 1.7 too low (MgO), and seven faces' affinities 0.3 and 0.4 eV off on average, and up to 0.9 and 1.2; the surface energy is untested."}, "notes": ["The band edges are the crystal's own, and leave out the face's states in the gap.", "The cut breaks 7.5 La–F (2.34 Å) bonds per nm², for the two new faces together.", "The slab is bare and stoichiometric. A learned potential (PET-OMat) chose its cut and starting positions, from which r²SCAN relaxed it, with its middle held. A reconstruction may have been missed.", "The remaining notes are on the crystal's structure and ground state.", "The gap of a halide in r²SCAN is typically 25 to 35% too narrow, by our tests."], "caution": "Some of these results are doubtful; see the notes after them.", "structure": {"cell": {"a": 8.708}, "sites": [["La", "4a", 0, 0, 0], ["Sc", "4b", 0.5, 0.5, 0.5], ["F", "24e", 0.2682, 0, 0]], "relaxed_in": "r²SCAN", "starting_structure": "a calculated one from the Alexandria database", "slab": {"atoms": 48, "thickness_A": 18.5, "surface_cell": {"a": 6.16, "b": 8.71, "gamma": 90.0}}}, "values": {"surface_energy_J_per_m2": 0.98, "ionisation_energy_eV": 10.17, "electron_affinity_eV": 2.59, "ionisation_energy_hse06_eV": 11.34, "electron_affinity_hse06_eV": 2.04, "gap_at_face_eV": 4.14, "filled_surface_states_above_valence_top_eV": 2.35, "empty_surface_states_below_conduction_bottom_eV": 1.09, "tensile_surface_stress_averaged_over_directions_N_per_m": 0.0, "outer_atoms_move_out_from_slab_middle_A": {"F": -0.1}}, "ground_state": {"method": "r²SCAN", "program": "dft", "energy_above_hull_meV_per_atom": 98, "magnetic_order": "none"}, "notes_on_the_results": {"notes": ["The gap is wider than any in our tests, so the band edges may be off by more than in those.", "The surface stress isn't converged with thickness: a thinner slab gives 0.3 N/m.", "Another cut of this face gives 1.06 J/m²."]}, "run_times": {"this_property": ["The learned potential PET-OMat, first guess at the structure, which DFT may not use (8 atoms): 10 s on 4 vCPUs (AMD EPYC).", "The learned potential PET-OMat, screening and relaxations of candidate slabs, 3 runs (at most 128 atoms): from 2.8 min (1 face) to 8.9 min (7 faces) on 16 vCPUs (AMD EPYC), summing to 16 min.", "r²SCAN relaxation in a fixed cell, 11 runs (cell with vacuum): from 11 s (40 atoms, 9 k-points, 5 steps) to 3.0 min (64 atoms, 6 k-points, 14 steps) on 16 vCPUs (Intel Xeon), summing to 9.4 min.", "r²SCAN single point, 13 runs: from 8 s (8 atoms, 96 k-points) to 66 s (40 atoms, 16 k-points, cell with vacuum) on 4 vCPUs (Intel Xeon), summing to 6.0 min.", "r²SCAN single point, 6 runs (cell with vacuum): from 14 s (48 atoms, 8 k-points) to 47 s (64 atoms, 8 k-points) on 16 vCPUs (Intel Xeon), summing to 2.7 min.", "r²SCAN single point with band energies, 5 runs (cell with vacuum): from 26 s (48 atoms, 12 k-points, bands at 16 k-points) to 2.9 min (64 atoms, 8 k-points, bands at 17 k-points) on 16 vCPUs (Intel Xeon), summing to 4.8 min.", "r²SCAN single point with band energies, 2 runs (8 atoms, bands at 1 k-point): 4 s (3×3×3 k-mesh) and 4 s (4×4×4 k-mesh) on 4 vCPUs (Intel Xeon).", "HSE06 single point, 5 runs: from 9 s (8 atoms, 3×3×3 k-mesh) to 68 s (24 atoms, 4 k-points, cell with vacuum) on 16 vCPUs (Intel Xeon), summing to 2.8 min.", "Together these used 9.9 vCPU-hours.", "These runs were for 6 cuts of its faces together."]}}